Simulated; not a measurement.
{"material": "amorphous SiO₂/largely crystalline HfO₂ with an oxide layer of 75% Yb and 25% Ti", "family": "dipole layers between amorphous silica and largely crystalline hafnia", "design": {"dopant": "Ti", "codopant": "Yb", "share": 75}, "added_cations_1e14_per_cm2": {"Ti": 1.81, "Yb": 5.44}, "method": "Learned potentials made this structure. NEP89 quenched the two films, and PET-MAD relaxed them, and then, with every mass set to 25 u, melted the middle of the stack at 5000 K, held it at 3200 K for 4.5 ps, cooled it to 1400 K in 9 ps and then to 100 K, and relaxed it. r²SCAN in VASP at 420 eV (PAW, Γ point, dipole correction) then relaxed it for up to 12 steps, towards 0.12 eV/Å. Atoms tagged 0 stayed where the potentials put them, and those tagged 2 moved as one body. A threshold shift is the vacuum step of a blank, which is the same stack with a layer of HfO₂, less this stack's. The learned potential is poor for open 4f shells, so it melted Lu in place of Yb, and only the DFT relaxation tells the two apart. There Yb is trivalent, with its 4f electrons held in the core, so their levels are left out of the gap. Our DFT code has no PAW file of Eu, Gd or Yb with 4f in the core, so VASP calculated these cells. The undoped ones are our DFT code's.", "check_against_measurements": "This method missed its check: for six elements, differences between mean shifts were 0.32 V off, where 0.25 was allowed and predicting no change gives 0.44. That supports a large change's direction, and not its size. The other quantities are unchecked. Measured with Ti alone, in other stacks: about +0.25 V for 1 nm of its oxide (Maeng et al., Applied Physics Letters 96, 082905, 2010). No measured shift was compared for Yb.", "limits": "There is no silicon channel, gate metal or fixed charge, and the layer was put at the interface by hand. The potentials have no explicit long-range electrostatics. PET-MAD's energies favour large dipoles more than r²SCAN's do, so it probably exaggerates differences between layers. The slab's free faces can set its gap. The melt's height is fixed by an assumed volume for each oxide, which the added thickness mostly repeats.", "note": "This is one small glass. Its step scatters from glass to glass by 0.6 to 1.2 V, depending on the layer, so only the mean of many is a prediction. A state's shares are of its weight inside VASP's PAW spheres, and another division would give other shares.", "zero_of_the_shifts": "The blank only adds HfO₂ to HfO₂, which should shift nothing, yet its vacuum step lies 0.26 ± 0.05 V from that of the stack with no layer, for an unknown cause. So the zero of these shifts is unsure by about that much, and those from the blank were mostly more negative than the measured ones. This layer's mean shift is negative from the blank and positive from the stack with no layer, so the calculation doesn't show which way it moves a threshold.", "threshold_shift_of_all_cells_V": {"mean": -0.137, "standard_error": 0.068, "cells": 126, "mean_from_the_stack_with_no_layer": 0.123}, "r2SCAN": {"vacuum_step_hafnia_less_silica_eV": -1.997, "slab_gap_eV": 3.113, "highest_filled_state_shares": {"O": 0.88, "Si": 0.0, "Hf": 0.02, "Yb": 0.09, "Ti": 0.0}, "lowest_empty_state_shares": {"O": 0.11, "Si": 0.0, "Hf": 0.06, "Yb": 0.02, "Ti": 0.81}, "threshold_shift_V": 1.031, "largest_force_left_eV_per_angstrom": 0.221, "dopants": {"Ti": {"effective_coordination_number": 4.49, "oxygen_bond_angstrom": 1.888, "share_of_its_oxygens_on_Si": 0.2, "share_of_its_oxygens_on_Hf": 0.7}, "Yb": {"effective_coordination_number": 4.8, "oxygen_bond_angstrom": 2.16, "share_of_its_oxygens_on_Si": 0.52, "share_of_its_oxygens_on_Hf": 0.52}}, "Si_O_Si_bridges": 41, "oxygens_on_one_Si": 14, "O_O_bonds": 0}, "HSE06_on_that_structure": {"slab_gap_eV": 4.402}, "structure_from_the_learned_potentials": {"cell_angstrom": [10.5, 10.5, 29.0], "elements": "O Si Si Si O O O Si O O O O O O O Si O O Si Si O O Si O O Si O O Si O Si O Si O Si O O O Si O O O O O Si Si O O O Si O O O O Si O O Si O O O O O Si O Si O Si Si Si O O O O Hf O O O Hf Hf O Hf O Hf Hf O O Hf O O O O Hf O O O O Hf Hf O O O Hf O O Hf O O O O Hf O Hf Hf O O Hf Hf Hf O O O O O O O O O Hf O O Hf Hf Hf Hf O O O O Hf O O O O O O O O O Yb Yb Ti O Yb O O Ti O O O Yb O Yb O Yb", "tags": "000101011001010100111011011100010111100000010000100101010111101011000101121212111112222212121112122222221121222112121211212212111121221211222111111111111111111111111", "positions_angstrom": [[7.743, 0.365, 5.558], [9.655, 6.299, 8.177], [7.18, 1.645, 6.434], [9.99, 7.473, 11.01], [1.966, 5.513, 5.76], [2.717, 3.825, 9.749], [10.245, 7.582, 7.392], [2.008, 9.172, 10.33], [1.23, 0.002, 10.864], [6.762, 8.245, 5.364], [7.498, 1.3, 8.012], [9.366, 0.566, 9.894], [8.402, 5.485, 7.527], [5.278, 9.92, 13.072], [0.429, 5.288, 8.099], [8.559, 1.514, 13.419], [3.124, 0.401, 6.785], [3.268, 7.054, 7.523], [2.399, 7.733, 14.925], [3.077, 3.661, 11.325], [6.332, 5.262, 11.684], [9.973, 4.476, 5.807], [4.979, 6.018, 11.321], [4.929, 7.375, 12.232], [5.882, 6.712, 7.351], [9.902, 4.141, 15.981], [9.195, 8.87, 11.25], [7.071, 9.968, 10.101], [1.796, 0.036, 7.655], [5.55, 1.588, 6.234], [4.544, 6.226, 8.109], [1.055, 7.885, 10.647], [3.195, 3.532, 8.201], [9.361, 6.709, 9.708], [0.131, 3.114, 12.081], [10.124, 1.917, 13.105], [9.47, 4.158, 12.075], [1.057, 1.199, 8.549], [6.973, 10.341, 8.56], [4.412, 6.795, 5.225], [4.245, 4.676, 7.727], [9.366, 8.758, 5.373], [4.045, 2.17, 8.31], [4.035, 2.437, 11.665], [7.913, 9.271, 5.953], [8.308, 4.665, 6.129], [7.144, 5.593, 5.326], [2.264, 9.379, 8.7], [1.708, 3.63, 12.445], [2.872, 6.86, 5.945], [5.365, 10.351, 8.202], [4.737, 6.369, 9.724], [7.734, 9.245, 7.602], [3.377, 9.144, 11.198], [6.051, 6.814, 5.74], [0.415, 2.522, 10.619], [7.751, 3.126, 6.103], [8.445, 10.218, 10.916], [7.359, 2.649, 13.417], [3.068, 6.2, 14.719], [9.153, 5.208, 14.929], [1.903, 3.441, 7.189], [9.765, 6.69, 12.377], [0.908, 4.65, 6.666], [3.702, 5.088, 11.829], [4.205, 8.783, 12.559], [0.64, 10.018, 6.684], [0.274, 8.526, 6.193], [4.538, 0.976, 7.352], [0.389, 1.069, 9.988], [1.712, 7.989, 5.555], [7.995, 0.616, 12.16], [5.887, 8.162, 16.03], [2.137, 5.821, 21.954], [9.884, 2.523, 19.65], [10.11, 2.326, 21.747], [7.663, 9.98, 16.804], [2.138, 9.322, 21.957], [4.694, 2.597, 19.699], [5.009, 5.82, 19.546], [2.882, 0.853, 16.514], [7.238, 8.128, 17.995], [3.561, 4.297, 19.541], [3.604, 9.32, 23.354], [6.268, 0.578, 22.252], [7.383, 2.329, 21.955], [4.855, 5.827, 21.77], [6.268, 7.576, 22.253], [3.214, 8.626, 13.841], [4.898, 0.574, 23.727], [8.899, 7.34, 19.062], [7.714, 4.078, 23.771], [9.944, 9.203, 19.596], [8.521, 1.656, 18.356], [0.867, 3.966, 20.026], [7.38, 9.327, 21.958], [2.784, 9.459, 18.904], [3.603, 2.32, 23.354], [8.86, 2.326, 23.335], [10.152, 7.576, 23.702], [7.712, 0.579, 23.77], [10.109, 5.825, 21.747], [3.602, 5.821, 23.352], [4.855, 9.326, 21.771], [9.227, 4.719, 17.385], [1.817, 0.558, 18.187], [2.455, 7.57, 23.771], [5.619, 0.913, 15.296], [2.456, 4.071, 23.77], [4.899, 7.572, 23.728], [1.024, 0.571, 22.235], [6.01, 4.105, 20.13], [2.33, 7.405, 18.365], [1.023, 4.071, 22.233], [5.461, 2.084, 17.847], [2.455, 0.57, 23.775], [6.806, 0.611, 18.331], [8.86, 5.825, 23.335], [2.08, 3.895, 18.141], [3.583, 7.349, 19.964], [10.154, 4.072, 23.703], [7.757, 8.383, 13.871], [10.151, 0.576, 23.703], [4.899, 4.074, 23.729], [3.827, 6.106, 17.868], [4.856, 2.328, 21.772], [8.031, 9.675, 19.303], [6.093, 7.633, 20.018], [4.566, 9.13, 19.797], [0.781, 7.635, 20.005], [2.138, 2.32, 21.957], [9.985, 5.701, 19.537], [1.023, 7.572, 22.233], [8.859, 9.325, 23.335], [6.68, 9.57, 14.889], [7.382, 5.826, 21.956], [8.45, 0.456, 14.637], [0.146, 9.852, 17.76], [7.713, 7.575, 23.769], [6.268, 4.077, 22.253], [10.108, 9.326, 21.747], [1.008, 4.243, 15.991], [0.494, 0.549, 20.062], [9.364, 2.692, 15.646], [1.135, 5.759, 18.232], [3.447, 3.633, 16.653], [2.907, 1.95, 19.1], [0.847, 7.941, 14.788], [5.59, 9.431, 18.171], [9.46, 7.351, 14.335], [5.33, 1.642, 13.114], [7.746, 5.614, 16.505], [5.702, 0.649, 20.116], [9.416, 0.819, 16.532], [8.373, 7.277, 16.439], [3.985, 2.641, 14.413], [4.292, 1.911, 16.133], [8.827, 4.151, 19.909], [2.832, 8.017, 16.477], [6.516, 5.279, 15.203], [2.55, 4.172, 14.566], [0.617, 2.318, 17.937], [7.776, 4.756, 13.068], [6.455, 6.103, 17.858], [4.819, 6.416, 16.036]]}, "structure_after_r2SCAN": {"cell_angstrom": [10.5, 10.5, 29.0], "elements": "O Si Si Si O O O Si O O O O O O O Si O O Si Si O O Si O O Si O O Si O Si O Si O Si O O O Si O O O O O Si Si O O O Si O O O O Si O O Si O O O O O Si O Si O Si Si Si O O O O Hf O O O Hf Hf O Hf O Hf Hf O O Hf O O O O Hf O O O O Hf Hf O O O Hf O O Hf O O O O Hf O Hf Hf O O Hf Hf Hf O O O O O O O O O Hf O O Hf Hf Hf Hf O O O O Hf O O O O O O O O O Yb Yb Ti O Yb O O Ti O O O Yb O Yb O Yb", "tags": "000101011001010100111011011100010111100000010000100101010111101011000101121212111112222212121112122222221121222112121211212212111121221211222111111111111111111111111", "positions_angstrom": [[7.743, 0.365, 5.558], [9.655, 6.299, 8.177], [7.18, 1.645, 6.434], [9.976, 7.59, 10.961], [1.966, 5.513, 5.76], [2.761, 3.969, 9.723], [10.245, 7.582, 7.392], [2.021, 9.222, 10.33], [1.218, 0.039, 10.861], [6.762, 8.245, 5.364], [7.498, 1.3, 8.012], [9.358, 0.775, 9.943], [8.402, 5.485, 7.527], [5.471, 10.194, 12.832], [0.429, 5.288, 8.099], [8.665, 1.791, 13.263], [3.124, 0.401, 6.785], [3.268, 7.054, 7.523], [2.501, 8.161, 14.732], [3.186, 3.8, 11.267], [6.411, 5.445, 11.626], [9.973, 4.476, 5.807], [5.042, 6.185, 11.305], [4.997, 7.562, 12.19], [5.882, 6.712, 7.351], [10.128, 4.507, 15.739], [9.28, 9.039, 11.197], [7.102, 10.009, 10.106], [1.796, 0.036, 7.655], [5.55, 1.588, 6.234], [4.544, 6.226, 8.109], [1.075, 7.923, 10.676], [3.195, 3.532, 8.201], [9.354, 6.793, 9.683], [0.294, 3.254, 11.946], [10.241, 2.042, 12.912], [9.686, 4.341, 11.914], [1.057, 1.199, 8.549], [6.973, 10.341, 8.56], [4.412, 6.795, 5.225], [4.245, 4.676, 7.727], [9.366, 8.758, 5.373], [4.045, 2.17, 8.31], [4.178, 2.588, 11.502], [7.913, 9.271, 5.953], [8.308, 4.665, 6.129], [7.144, 5.593, 5.326], [2.264, 9.379, 8.7], [1.848, 3.745, 12.373], [2.872, 6.86, 5.945], [5.365, 10.351, 8.202], [4.727, 6.44, 9.717], [7.734, 9.245, 7.602], [3.431, 9.266, 11.123], [6.051, 6.814, 5.74], [0.599, 2.628, 10.516], [7.751, 3.126, 6.103], [8.452, 10.358, 10.917], [7.551, 2.983, 13.25], [3.219, 6.647, 14.632], [9.362, 5.581, 14.745], [1.903, 3.441, 7.189], [9.574, 6.822, 12.314], [0.908, 4.65, 6.666], [3.781, 5.224, 11.878], [4.365, 9.046, 12.438], [0.64, 10.018, 6.684], [0.274, 8.526, 6.193], [4.538, 0.976, 7.352], [0.42, 1.142, 9.993], [1.712, 7.989, 5.555], [7.96, 0.828, 12.11], [6.051, 8.494, 15.849], [2.26, 6.305, 21.656], [10.011, 2.993, 19.366], [10.233, 2.81, 21.45], [7.807, 10.338, 16.601], [2.261, 9.806, 21.659], [4.833, 3.076, 19.404], [5.126, 6.308, 19.27], [2.99, 1.394, 16.259], [7.375, 8.542, 17.773], [3.726, 4.784, 19.154], [3.727, 9.804, 23.057], [6.391, 1.062, 21.955], [7.506, 2.813, 21.657], [4.979, 6.311, 21.472], [6.391, 8.06, 21.955], [3.479, 9.057, 13.803], [5.022, 1.058, 23.429], [9.064, 7.79, 18.816], [7.837, 4.562, 23.473], [10.063, 9.669, 19.336], [8.633, 2.095, 18.126], [1.007, 4.421, 19.736], [7.504, 9.811, 21.66], [2.934, 9.955, 18.672], [3.727, 2.804, 23.057], [8.984, 2.81, 23.037], [10.276, 8.06, 23.404], [7.835, 1.063, 23.472], [10.232, 6.309, 21.45], [3.726, 6.305, 23.054], [4.978, 9.81, 21.474], [9.484, 5.067, 17.175], [1.967, 1.02, 17.929], [2.579, 8.054, 23.473], [5.738, 1.245, 15.08], [2.579, 4.555, 23.472], [5.022, 8.056, 23.43], [1.147, 1.055, 21.938], [6.12, 4.58, 19.863], [2.448, 7.884, 18.144], [1.147, 4.555, 21.935], [5.611, 2.521, 17.579], [2.578, 1.054, 23.478], [6.93, 1.024, 18.063], [8.984, 6.309, 23.037], [2.215, 4.326, 17.821], [3.722, 7.831, 19.748], [10.277, 4.556, 23.406], [7.872, 8.769, 13.675], [10.274, 1.06, 23.405], [5.022, 4.558, 23.431], [4.043, 6.758, 17.591], [4.98, 2.812, 21.474], [8.162, 10.112, 19.057], [6.237, 8.099, 19.742], [4.696, 9.586, 19.52], [0.918, 8.114, 19.743], [2.261, 2.804, 21.659], [10.157, 6.149, 19.268], [1.146, 8.056, 21.935], [8.982, 9.809, 23.037], [6.8, 9.921, 14.704], [7.506, 6.31, 21.658], [8.564, 0.79, 14.519], [0.29, 10.315, 17.533], [7.837, 8.059, 23.472], [6.391, 4.56, 21.956], [10.232, 9.81, 21.45], [1.232, 4.628, 15.738], [0.629, 1.028, 19.797], [9.594, 3.063, 15.379], [1.327, 6.203, 17.984], [3.673, 4.161, 16.386], [3.042, 2.434, 18.83], [1.002, 8.283, 14.242], [5.727, 9.874, 17.91], [9.547, 7.738, 14.222], [5.562, 1.937, 12.9], [7.959, 5.953, 16.365], [5.856, 1.129, 19.836], [9.562, 1.229, 16.345], [8.555, 7.648, 16.253], [4.29, 3.116, 14.171], [4.472, 2.374, 15.884], [8.982, 4.631, 19.663], [2.594, 8.577, 16.3], [6.778, 5.593, 15.025], [2.802, 4.612, 14.297], [0.743, 2.745, 17.672], [8.032, 5.109, 12.862], [6.643, 6.472, 17.652], [5.078, 6.703, 15.774]]}, "run_times": ["melt and quench of 2 cells with the learned potential PET-MAD, 64 runs (165 atoms): 2,220 to 6,643 s each on 4 vCPUs (AMD EPYC, Intel Xeon).", "r²SCAN relaxation in VASP, 127 runs (165 atoms): 1,233 to 15,288 s each on 16 vCPUs (AMD EPYC, Intel Xeon).", "HSE06 single point in VASP, 4 runs (165 atoms): 1,239 to 1,842 s each on 16 vCPUs (AMD EPYC, Intel Xeon)."]}